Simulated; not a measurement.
{"formula": "BaAu2SiTe4", "space_group": "I-42m", "property": "electric field gradients and quadrupole couplings", "method": {"name": "r²SCAN+rVV10", "program": "dft", "known_error": "These runs use's own PAW data, which differ from the ground state's."}, "notes": ["The gradients are for atoms at rest. Vzz is the tensor's principal value of largest size. A coupling is the size of eQVzz/h, for the isotope's tabulated quadrupole moment Q (Stone, IAEA, INDC(NDS)-0833, 2021).", "Spin–orbit coupling is left out, which can move the gradients at and beside Au and Te. In our tests it moved some heavy elements' by next to nothing, and Bi's in Bi₂Se₃ by over half."], "caution": "Some of these results are doubtful; see the notes after them.", "values": {"sites": {"Ba": {"Vzz_1e21_V_per_m2": -0.09, "asymmetry": 0.0, "isotope": "137Ba", "quadrupole_coupling_size_MHz": 0.519, "highest_NQR_line_MHz": 0.26}, "Au": {"Vzz_1e21_V_per_m2": 20.8, "asymmetry": 0.0, "Vzz_axis": "along c", "isotope": "197Au", "quadrupole_coupling_size_MHz": 275, "highest_NQR_line_MHz": 137}, "Si": {"Vzz_1e21_V_per_m2": 0.98, "asymmetry": 0.0}, "Te": {"Vzz_1e21_V_per_m2": -45.1, "asymmetry": 0.63}}}, "structure": {"cell": {"a": 7.493, "c": 8.805}, "sites": [["Ba", "2a", 0, 0, 0], ["Au", "4d", 0, 0.5, 0.25], ["Si", "2b", 0, 0, 0.5], ["Te", "8i", 0.1957, 0.1957, 0.3383]], "relaxed_in": "r²SCAN+rVV10", "starting_structure": "a calculated one from the Alexandria database"}, "ground_state": {"method": "r²SCAN+rVV10", "program": "dft", "energy_above_hull_meV_per_atom": 115, "magnetic_order": "none"}, "notes_on_the_results": {"notes": ["By Löwdin's projections in the DFT code, Au's d orbitals hold 9.81 electrons, and dxy + dx²−y² − (dxz + dyz)/2 − dz² is −0.05, with z along the axis of Vzz. These counts move charge from anions to cations, so they compare only between sites with like neighbours, and to about 0.03 electron. A positive imbalance makes Vzz more positive, but uneven p orbitals, which aren't counted, often outweigh it.", "The gradient at Au is less sure than the known error says. Those of linear gold(I) were 11 to 38% too small, and those of square-planar gold(III) up to 1.9 mm/s off, most of all where the measured one is near zero.", "At Ba, Si and Te, a coarser mesh of k-points may change the gradient by up to a quarter, or by 0.04 × 10²¹ V/m² where it is small.", "The remaining notes are on the crystal's structure and ground state.", "Another structure of this formula, one from OQMD in space group I222, lies 76 meV per atom below the crystal."]}, "run_times": {"this_property": ["r²SCAN+rVV10 single point with electric field gradients (8 atoms, 12×12×12 k-mesh): 3.3 min on 4 vCPUs (Intel Xeon).", "r²SCAN+rVV10 single point with electric field gradients on a coarser k-mesh as a check (8 atoms, 720 k-points): 50 s on 4 vCPUs (Intel Xeon).", "r²SCAN+rVV10 single point (8 atoms, 7×7×7 k-mesh): 50 s on 4 vCPUs (Intel Xeon).", "Together these used 20 vCPU-minutes."]}}